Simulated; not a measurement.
{"property": "adsorption energy", "adsorbate": "EtNH2", "adsorbate_name": "ethylamine", "adsorbate_formula": "C2H7N", "surface": "bare C54-TiSi₂(001)", "series": ["Adsorption of ammonia and the primary amines, RNH2, on bare C54-TiSi₂(001), changing the group R", "Adsorption of ethyl compounds, EtX, on bare C54-TiSi₂(001), changing the head group X", "Adsorption of EtNH2 on bare silicides and aluminides, changing the compound"], "definition": "The energy of the slab with one adsorbate, less those of the relaxed clean slab and the free adsorbate, so that a negative one means binding. It has no zero-point, thermal or spin–orbit term.", "method": "Plane-wave PAW DFT, with a dipole correction and Gaussian smearing of 0.2 eV, extrapolated to none. r²SCAN+rVV10 relaxed the slabs at a cutoff of 570 eV with a shifted 2×2 mesh, and their energies are single points with a Γ-centred 3×3 mesh. rev-vdW-DF2, vdW-DF2 and optB88-vdW each relaxed the lowest structure and its references again, with no search of its own (so a looser form may be lower in it) and with the slab scaled to its own lattice, at 510 eV (570 for vdW-DF2 and optB88-vdW). The free adsorbate is in a box, at Γ with 0.01 eV of smearing, relaxed from a conformer that the learned potential OrbMol chose. The DFT code's cutoffs are the middle of a smooth edge, and its single points have its search for lower electronic states. The slab's runs have no spin.", "slab": "The slab was cut from the bulk crystal, with 4 atomic layers. The lowest 2 are held at the bulk's places. Its cell has 32 Ti and 64 Si, and one adsorbate on one side, which is 0.64 per nm².", "search": "The learned potential PET-MAD with D3 and another learned potential proposed poses from 240 starts and 48 further moves. DFT took a few steps in 10 trials, and went on to relax 4. The search was for the whole molecule, and didn't look for its reactions, whose products may lie much lower. Starts were put in contact, so a barrier may lie between the gas and a structure here.", "known_errors": "This sort of face wasn't checked against measurements. On others r²SCAN+rVV10 mostly bound small adsorbates too strongly, with mean errors of 23% for atoms, radicals and CO on bare metals, 31% for other molecules there and 41% on bare conducting compounds. Against the RPA on its own structures, on Cu, Ru, Mo and TiN, r²SCAN+rVV10 bound molecules more strongly by 0.42 eV on average (44%, in 38 cases), and atoms and radicals by 0.45 eV (12%, in 17). rev-vdW-DF2 did so by 21% and 13%. In 70 random cases, two searches that were at least as thorough as this one differed by over 0.05 eV in five (by up to 1.2 eV, or about 50%), and in a sixth only one of them found a minimum with the molecule whole. So a lower structure is missed in a few per cent or more. In 25 cases, 1.3 to 2 times the area moved the energy by 0.02 eV on average (1%), and 0.19 at most. On ten metallic faces two more held layers moved CO's and O's energies by 0.06 eV on average (2%), and by 0.13 at most.", "notes": ["This four-layer slab takes a slight (2×1) distortion, which is calculated and not a measured one.", "The energies here count from a higher, metastable form."], "adsorption_energy_eV": {"r²SCAN+rVV10": -1.55, "rev-vdW-DF2": -1.47, "vdW-DF2": null, "optB88-vdW": null}, "why_null": {"vdW-DF2": "The slab doesn't keep its form in that functional, where atoms of the clean one moved by up to 1.0 Å.", "optB88-vdW": "The slab doesn't keep its form in that functional, where atoms of the clean one moved by up to 1.2 Å."}, "agreement": "The 2 functionals agree on the sign. They span 0.08 eV, or 5% of r²SCAN+rVV10's value.", "log10_of_the_desorption_rate_per_s": {"about": "Only an estimate, which takes the binding energy for the barrier. Its prefactor of 1e16 per second is assumed, and could be off by two or three powers of ten. Each 0.1 eV of error in the energy is about another, and r²SCAN+rVV10 mostly binds too strongly, so the true rate is probably higher, and may lie outside the range. A reaction may come first.", "150 °C": {"r²SCAN+rVV10": -2, "range_over_the_functionals": [-2, -2]}, "300 °C": {"r²SCAN+rVV10": 2, "range_over_the_functionals": [2, 3]}}, "in_r²SCAN+rVV10": {"geometry": {"about": "A bond here is a distance within 0.4 Å of the sum of two covalent radii, or 0.3 Å with H.", "binding": "Its N is bonded to 1 Ti of the surface.", "bonds_to_the_surface": {"adsorbate N (which had bonds to 1 C and 2 H) to surface Ti": {"ang": [2.24], "bond_index_ICOBI": [0.36]}}, "height_of_its_lowest_N_over_the_outermost_Si_and_Ti_ang": 2.33, "its_most_changed_bonds_free_and_adsorbed_ang": {"C–N": [[1.464, 1.48]]}, "angles_free_and_adsorbed_deg": {"at its bonded N": [[106.4, 109.8, 110.5], [105.4, 109.5, 109.5]]}, "largest_move_in_the_slab_but_for_H_ang": {"Ti": 0.12}, "shortest_distance_to_its_periodic_images_ang": 9.63}, "parts_of_the_energy_eV": {"straining_the_slab": 0.06, "straining_the_adsorbate": 0.01, "joining_the_two_in_those_shapes": -1.62}, "rVV10's_term_within_the_whole_eV": -0.24, "bader_charges_e": {"net_on_the_adsorbate's_atoms": 0.03, "at_its_closest_bonds_before_and_after": {"adsorbate N (which had bonds to 1 C and 2 H)": [-1.04, -1.14], "surface Ti": [1.23, 1.35]}}, "dipole_of_the_free_adsorbate_debye": 1.26, "work_function_clean_and_covered_eV": [3.84, 3.26], "d_band_centre_of_the_clean_site_from_the_fermi_level_eV": {"Ti": 0.96}, "other_relaxed_structures": [{"binding": "Its N is bonded to 1 Ti of the surface.", "closest_bonds": ["adsorbate N (which had bonds to 1 C and 2 H) to surface Ti, 2.25 Å"], "energy_from_the_same_zero_eV": -1.51}], "structure": {"about": "In Å, from the slab's nearest atom, with z along the outward normal.", "cell_ang": [[12.547, 0.0, 0.0], [-1.763, 12.492, 0.0], [0.0, 0.0, 27.0]], "adsorbate": ["C -0.84 -0.42 4.56", "C -1.04 -0.63 3.07", "N -0.03 0.06 2.24", "H -0.89 0.64 4.81", "H -1.60 -0.94 5.13", "H 0.14 -0.80 4.88", "H -1.00 -1.69 2.81", "H -2.02 -0.27 2.75", "H 0.90 -0.26 2.50", "H -0.04 1.06 2.45"], "nearest_atoms_of_the_slab": ["Ti 0.00 0.00 0.00", "Si -0.88 2.72 -0.03", "Si -1.69 -2.37 -0.14", "Si -2.72 0.70 -0.14", "Si 2.80 -0.44 -0.06", "Si 1.91 1.95 -0.06", "Si 0.84 -2.46 -0.12", "Ti -4.35 -1.65 -0.13", "Ti -0.76 -4.78 -0.12", "Si -5.23 0.78 -0.11"]}}, "as_the_other_functionals_relaxed_it": {"rev-vdW-DF2": {"lattice_longer_by_percent": 0.6, "bond_from_its_N_to_Ti_ang": 2.25}}, "orbital_levels_from_the_vacuum_eV": {"about": "An empty level within 1.2 eV of the vacuum is left out.", "r²SCAN+rVV10": {"free_adsorbate": {"highest_filled": -5.68}}}, "runs_below": "They are those on the slab with its adsorbate, and any that ran out of memory. The references' had like inputs, and are left out with their warnings. The first steps were stopped after six on purpose, which the DFT code can call a failure.", "run_times": ["relaxations with a learned potential, and not DFT (106 atoms): 26 s on one shared H100.", "search for poses with the learned potential PET-MAD-S 1.6.0 and D3 (106 atoms): 1,238 s on 16 vCPUs (AMD EPYC).", "r²SCAN+rVV10 first steps from several poses in the DFT code, 3 runs (106 atoms): 492 to 1,728 s each on 8 vCPUs (AMD EPYC, Intel Xeon).", "r²SCAN+rVV10 relaxation, 4 runs (106 atoms): 120 to 200 s each on 8 vCPUs (AMD EPYC, Intel Xeon).", "r²SCAN+rVV10 single point, 4 runs (106 atoms): 187 to 890 s each on 16 vCPUs (AMD EPYC, Intel Xeon).", "rev-vdW-DF2 relaxation (106 atoms): 839 s on 8 vCPUs (Intel Xeon).", "rev-vdW-DF2 single point (106 atoms): 240 s on 16 vCPUs (Intel Xeon).", "vdW-DF2 relaxation (106 atoms): 1,674 s on 8 vCPUs (Intel Xeon).", "vdW-DF2 single point (106 atoms): 153 s on 16 vCPUs (Intel Xeon).", "optB88-vdW relaxation (106 atoms): 1,571 s on 8 vCPUs (Intel Xeon).", "optB88-vdW single point (106 atoms): 186 s on 16 vCPUs (Intel Xeon)."]}